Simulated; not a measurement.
{"formula": "Sc4CuAgGa2", "space_group": "R-3m", "property": "plasma frequency and Fermi velocity", "method": {"name": "r²SCAN", "program": "The DFT code and BoltzTraP2 26.3.1", "known_error": "In our tests on 28 metals, its plasma frequencies missed the measured ones by 13% in the median and were mostly too high, most of all in the magnets Fe and FeSn, at 1.7 and 2.6 times the measured."}, "notes": ["BoltzTraP2 interpolated the bands from 144 irreducible k-points. The sums over the Fermi surface are at 300 K, without spin–orbit coupling. The plasma frequency is Drude's, unscreened. All electrons are taken to have one mean free path λ, which isn't calculated. Correlations that make electrons heavier are left out."], "values": {"plasma_frequency_eV": 3.43, "rms_fermi_velocity_1e5_m_per_s": 4.05, "resistivity_times_mean_free_path_1e-16_ohm_m2": 17.5, "lowest_plasma_frequency_eV": 3.41, "highest_plasma_frequency_eV": 3.47, "resistivity_times_mean_free_path_along_best_axis_1e-16_ohm_m2": 17.3, "resistivity_times_mean_free_path_along_worst_axis_1e-16_ohm_m2": 17.6}, "structure": {"cell": {"a": 4.726, "c": 23.123}, "sites": [["Sc", "6c", 0, 0, 0.1215], ["Sc", "6c", 0, 0, 0.3718], ["Cu", "3a", 0, 0, 0], ["Ag", "3b", 0, 0, 0.5], ["Ga", "6c", 0, 0, 0.2487]], "relaxed_in": "r²SCAN", "starting_structure": "a calculated one from the Alexandria database"}, "ground_state": {"method": "r²SCAN", "program": "dft", "energy_above_hull_meV_per_atom": 10, "magnetic_order": "none"}, "notes_on_the_results": {"notes": ["The plasma frequency is 3.41 eV in the ab plane and 3.47 along c, with a root mean square of 3.43. On their own k-mesh, these sums have 0.51 states per eV and atom at the Fermi level.", "The resistivity times λ is 17.6 × 10⁻¹⁶ Ω m² in the ab plane and 17.3 along c, with a harmonic mean of 17.5."]}, "run_times": {"this_property": ["r²SCAN single point with band energies, 2 runs (8 atoms, 338 k-points): 16 s (bands at 58 k-points) and 22 s (bands at 144 k-points) on 4 vCPUs (AMD EPYC).", "r²SCAN single point with band energies (8 atoms, 338 k-points, bands at 320 k-points): 17 s on 16 vCPUs (AMD EPYC).", "BoltzTraP2, band interpolation and Boltzmann transport, 2 runs (8 atoms, 5 bands): 4 s (58 irreducible k-points) and 5 s (144 irreducible k-points) on 4 vCPUs (AMD EPYC).", "Together these used 7.7 vCPU-minutes."]}}